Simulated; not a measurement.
{"formula": "ErNi4As2", "space_group": "P4_2/mnm", "property": "electron–phonon coupling and superconductivity", "method": {"name": "Harmonic phonons and their coupling to the electrons by linear response in r²SCAN, without spin–orbit coupling, and then the isotropic Eliashberg equations, with an assumed μ* of 0.13, the conventional value (arXiv:cond-mat/9604124), which we take at the phonons' root mean square energy", "program": "our DFT code", "known_error": "In our tests on 39 superconductors it gave 0.3 to 5.5 times the measured transition temperature, and typically 1.3 times, on 20 its λ was typically 1.5 times the value inferred from experiment, and a few metals that hardly superconduct, or don't, got transitions of up to 12 K, but no crystal in those tests has 4f moments."}, "notes": ["The mesh of phonons stands for a supercell 13 Å wide. The electrons' smearing of 0.4 eV, with which the phonons were calculated, can hide a weak charge-density wave. For the sums over the Fermi surface, the phonons and their coupling were interpolated onto a much denser mesh.", "With an eighth of the points on the mesh for the Fermi surface, λ comes out within 1%. The full mesh's density of states is within 3% of the converged one. The phonons' own mesh wasn't refined. At q = (0.5, 0, 0) and q = (0.5, 0, 0.5) in the reciprocal axes of the cell that is given, where a distortion would double the primitive cell, the phonons are merely interpolated, so an instability there could be missed.", "The 4f moments of Er, which would break the pairs and could remove any transition, are left out.", "A transition temperature of zero means that none was found down to 0.1 K.", "The remaining notes are on the crystal's structure and ground state.", "Er is calculated as trivalent, with its 4f electrons held in the core, so their moment and levels are left out. Its PAW file is pslibrary's, regenerated with an added f projector that was set by agreement with VASP."], "caution": "Some of these results are doubtful; see the notes after them.", "structure": {"cell": {"a": 7.169, "c": 3.726}, "sites": [["Er", "2a", 0, 0, 0], ["Ni", "8i", 0.1544, 0.5879, 0], ["As", "4f", 0.2819, 0.2819, 0]], "relaxed_in": "r²SCAN", "starting_structure": "a measured one from the Crystallography Open Database"}, "values": {"electron_phonon_coupling_lambda": 0.25, "lambda_by_the_element_that_moves": {"Er": 0.04, "Ni": 0.15, "As": 0.06}, "three_lowest_branches_share_of_lambda_percent": 11, "most_strongly_coupled_share_of_the_zone_that_gives_half_of_lambda_percent": 43, "superconducting_temperature_without_4f_moments_K": 0.0, "superconducting_temperature_at_other_mu_star_without_4f_moments_K": {"0.10": 0, "0.16": 0}, "superconducting_temperature_anisotropic_without_4f_moments_K": 0.0, "sommerfeld_coefficient_with_phonon_enhancement_mJ_per_K2_per_mol_of_formula_units": 12, "states_of_both_spins_at_fermi_level_per_eV_per_atom": 0.59, "plasma_energy_eV": 2.9, "root_mean_square_fermi_speed_1e6_m_per_s": 0.27, "coupling_weighted_logarithmic_mean_phonon_energy_meV": 17, "coupling_weighted_root_mean_square_phonon_energy_meV": 20, "lambda_times_mean_square_phonon_energy_meV2": 94, "phonon_energy_below_which_half_of_lambda_lies_meV": 18, "highest_phonon_energy_meV": 36}, "ground_state": {"method": "r²SCAN", "program": "our DFT code", "energy_above_hull_meV_per_atom": 0, "magnetic_order_without_4f_moments": "none"}, "notes_on_the_results": {"notes": ["The density of states is averaged over much less than 0.1 eV, and a mean over that range differs from it."]}, "run_times": {"this_property": ["Our DFT code, r²SCAN single point, 2 runs (14 atoms): 10 s (48 k-points) and 2.1 min (448 k-points) on 4 vCPUs.", "Our DFT code, r²SCAN relaxation (14 atoms, 192 k-points, 2 steps): 19 s on 4 vCPUs (Intel Xeon 6975P-C).", "Our DFT code, r²SCAN DFPT electron–phonon coupling with its ground state, Boltzmann resistivity and Eliashberg equations (14 atoms, 216 k-points, 8-point q-mesh, 4,096-point fine k- and q-mesh): 79 min on 60 vCPUs (Intel Xeon).", "Together these used 79 vCPU-hours."]}}